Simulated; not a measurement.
{"formula": "SrNiIn2", "space_group": "Cmcm", "property": "plasma frequency and Fermi velocity", "method": {"name": "r²SCAN", "program": "The DFT code and BoltzTraP2 26.3.1", "known_error": "In our tests on 28 metals, its plasma frequencies missed the measured ones by 13% in the median and were mostly too high, most of all in the magnets Fe and FeSn, at 1.7 and 2.6 times the measured."}, "notes": ["BoltzTraP2 interpolated the bands from 484 irreducible k-points. The sums over the Fermi surface are at 300 K, without spin–orbit coupling. The plasma frequency is Drude's, unscreened. All electrons are taken to have one mean free path λ, which isn't calculated. Correlations that make electrons heavier are left out."], "caution": "The crystal's structure or ground state is in some doubt; see the notes after the results.", "values": {"plasma_frequency_eV": 4.22, "rms_fermi_velocity_1e5_m_per_s": 5.51, "resistivity_times_mean_free_path_1e-16_ohm_m2": 15.7, "lowest_plasma_frequency_eV": 3.16, "highest_plasma_frequency_eV": 4.87, "resistivity_times_mean_free_path_along_best_axis_1e-16_ohm_m2": 11.9, "resistivity_times_mean_free_path_along_worst_axis_1e-16_ohm_m2": 30.1}, "structure": {"cell": {"a": 4.613, "b": 18.326, "c": 4.693}, "sites": [["Sr", "4c", 0, 0.109, 0.25], ["Ni", "4c", 0, 0.315, 0.25], ["In", "4c", 0, 0.4526, 0.25], ["In", "4c", 0, 0.7498, 0.25]], "relaxed_in": "r²SCAN", "starting_structure": "a calculated one from the Alexandria database"}, "ground_state": {"method": "r²SCAN", "program": "dft", "energy_above_hull_meV_per_atom": 86, "magnetic_order": "none"}, "notes_on_the_results": {"notes": ["The plasma frequency is 4.87 eV along a, 4.45 along c and 3.16 along b, with a root mean square of 4.22. On their own k-mesh, these sums have 0.56 states per eV and atom at the Fermi level.", "The resistivity times λ is 11.9 × 10⁻¹⁶ Ω m² along a, 13.6 along c and 30.1 along b, with a harmonic mean of 15.7.", "The remaining notes are on the crystal's structure and ground state.", "Another structure of this formula, one built by analogy with a form of SrPdIn₂, in space group Cmcm too but with its atoms arranged differently, lies 33 meV per atom below the crystal."]}, "run_times": {"this_property": ["r²SCAN single point with band energies (8 atoms, 280 k-points, bands at 79 k-points): 37 s on 4 vCPUs (Intel Xeon).", "r²SCAN single point with band energies, 4 runs (8 atoms, 280 k-points): from 11 s (bands at 484 k-points) to 29 s (bands at 320 k-points) on 16 vCPUs, summing to 73 s.", "BoltzTraP2, band interpolation and Boltzmann transport, 3 runs (8 atoms, 8 bands): from 4 s (79 irreducible k-points) to 6 s (484 irreducible k-points) on 4 vCPUs (AMD EPYC), summing to 14 s.", "Together these used 23 vCPU-minutes."]}}